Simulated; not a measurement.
{"formula": "Cd2OS", "space_group": "I-42d", "property": "surface energy and band edges", "of": {"face": "(0 0 1)", "termination": "half a plane of Cd, with OS at 1.35 Å beneath it as cut"}, "method": {"name": "r²SCAN on a slab, with HSE06 for the band edges that are marked so", "program": "dft", "known_error": "In our tests on ten faces, ionisation energies were on average 0.4 eV off in HSE06 and 0.8 in r²SCAN, and up to 1.1 and 1.7 too low (MgO), and seven faces' affinities 0.3 and 0.4 eV off on average, and up to 0.9 and 1.2; the surface energy is untested."}, "notes": ["The cut leaves half of one plane on each side, and a face that ends in a whole plane can have very different values.", "The cut breaks 6.7 Cd–O (2.21 Å) and 6.7 Cd–S (2.54 Å) bonds per nm², for the two new faces together.", "The slab is bare and stoichiometric. A learned potential (PET-OMat) chose its cut and starting positions, from which r²SCAN relaxed it, with its middle held. A reconstruction may have been missed.", "The remaining notes are on the crystal's structure and ground state.", "The gap of an oxide of Zn, Cd, In or tetravalent Sn in r²SCAN is often half the real one."], "structure": {"cell": {"a": 5.477, "c": 10.806}, "sites": [["Cd", "8d", 0.1973, 0.25, 0.125], ["O", "4a", 0, 0, 0], ["S", "4b", 0, 0, 0.5]], "relaxed_in": "r²SCAN", "starting_structure": "a calculated one from the Alexandria database", "slab": {"atoms": 32, "thickness_A": 21.6, "surface_cell": {"a": 5.48, "b": 5.48, "gamma": 90.0}}}, "values": {"surface_energy_J_per_m2": 0.84, "ionisation_energy_eV": 5.67, "electron_affinity_eV": 5.02, "ionisation_energy_hse06_eV": 6.07, "electron_affinity_hse06_eV": 4.74, "gap_at_face_eV": 0.65, "tensile_surface_stress_averaged_over_directions_N_per_m": -0.2, "outer_atoms_move_out_from_slab_middle_A": {"Cd": -0.95}}, "ground_state": {"method": "r²SCAN", "program": "dft", "energy_above_hull_meV_per_atom": 72, "magnetic_order": "none"}, "run_times": {"this_property": ["The learned potential PET-OMat, first guess at the structure, which DFT may not use (8 atoms): 8 s on 4 vCPUs (Intel Xeon).", "The learned potential PET-OMat, screening and relaxations of candidate slabs, 4 runs (at most 128 atoms): from 28 s (1 face) to 7.8 min (13 faces) on 16 vCPUs, summing to 10 min.", "r²SCAN relaxation in a fixed cell, 6 runs (cell with vacuum): from 19 s (24 atoms, 16 k-points, 4 steps) to 99 s (80 atoms, 10 k-points, 5 steps) on 16 vCPUs (AMD EPYC), summing to 4.1 min.", "r²SCAN single point, 7 runs (cell with vacuum): from 20 s (24 atoms, 25 k-points) to 93 s (80 atoms, 18 k-points) on 16 vCPUs (AMD EPYC), summing to 4.4 min.", "r²SCAN single point, 5 runs: from 13 s (8 atoms, 225 k-points) to 33 s (16 atoms, 126 k-points) on 4 vCPUs, summing to 1.8 min.", "r²SCAN single point with band energies, 3 runs (cell with vacuum): from 50 s (32 atoms, 36 k-points, bands at 28 k-points) to 3.2 min (80 atoms, 18 k-points, bands at 18 k-points) on 16 vCPUs (AMD EPYC), summing to 4.9 min.", "r²SCAN single point with band energies, 2 runs (8 atoms, bands at 1 k-point): 8 s (5×5×5 k-mesh) and 8 s (147 k-points) on 4 vCPUs (AMD EPYC).", "HSE06 single point, 4 runs: from 17 s (8 atoms, 5×5×5 k-mesh) to 2.3 min (48 atoms, 6 k-points, cell with vacuum) on 16 vCPUs (AMD EPYC), summing to 4.2 min.", "Together these used 7.6 vCPU-hours.", "These runs were for 3 cuts of its faces together."]}}